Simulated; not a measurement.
{"subject": "Diffusion of one Ru adatom at a close-packed step of V(110)", "series": ["Adatoms at a close-packed step of V(110), in which the adatom changes", "Ru adatoms at a close-packed step of metals' bcc (110) faces, in which the substrate's metal changes"], "substrate": "The cell has V₈₀ and one adatom, in 10.25 × 11.07 Å at 90°, and is 24.1 Å high. It was cut from the bcc crystal (a = 2.959 Å in PBEsol), with close-packed rows along x, and its lowest 40 atoms are held. The slab is the vicinal (5 4 1) face, whose straight steps have no kinks and lie only four or five rows apart. In PBEsol the slab's moments of over 0.3 μB are all parallel. The clean slab was relaxed in each semilocal method, also from one random shake, which found nothing lower by over 0.02 eV. No other reconstruction was tried, whatever the real face does.", "method": {"PBEsol": "Plane-wave PAW in the DFT code, with a cutoff of 420 eV (the middle of a smooth one), 3 × 3 k-points centred on Γ, Gaussian smearing of 0.15 eV extrapolated to zero, and a dipole correction. Spin is collinear, with a free moment. Each site and saddle is converged to 0.03 eV/Å on DFT's own forces, and each saddle's DFT curvature along its path is negative or nearly zero, unless a doubt says otherwise. Forces had an SCF tolerance of 1e-6 eV an atom, which is looser than the default. Each energy had the default, and the program's search for lower electronic states. In a magnetic slab that search keeps the order of the slab's moments.", "r²SCAN+rVV10": "Converged in the same way at its own lattice constant (+0.6%), with a cutoff of 450 eV. Its points began at PBEsol's, and it had no search of its own for other sites or paths.", "RPBE": "Converged in the same way at its own lattice constant (+2.1%), with a cutoff of 420 eV. Its points began at PBEsol's, and it had no search of its own for other sites or paths.", "search": "The learned potential PET-OMat-S v1.0.0 and then PET-OMAD-S v1.0.0, corrected to this case's 44 PBEsol points, proposed the structures. From 21 unlike places it found 4 sites and traced 4 paths between sites, and 2 exchanges with one surface atom, of which DFT followed the lowest if it came within about 0.6 eV of the hops. Every energy here is DFT's, but which sites a saddle joins, and the stability of each point in other directions, rest on that corrected potential.", "left_out": "The energies have no zero-point or thermal part, and no spin–orbit coupling. The cell is neutral, and the surface has no defects but those named."}, "known_errors": ["Against 5 measured barriers along steps, r²SCAN+rVV10's median error is 35% (0.27 eV), and against 10 measured Ehrlich–Schwoebel barriers it is 0.15 eV (120% of their mean size), with 0.68 eV the worst. PBEsol's are 39% and 136%, and RPBE's 30% and 98%. Always guessing the median measured value would err by 18% and 0.05 eV (44%), so both miss our marks. It was noticed afterwards that one measured descent probably counts from a trap at the step's brink. Counted so, r²SCAN+rVV10's median error falls to 0.10 eV (85%), which still misses. Real steps have kinks, at which descent can be easier. On flat faces, mostly of metals, r²SCAN+rVV10's barriers have a median error of 26% against 87 measurements, which misses our mark of 20%.", "Against 26 measured adsorption energies of metal atoms, nearly all on metals, r²SCAN+rVV10's median error is 26% (0.53 eV; always guessing the measured median gives 15%), and it binds too strongly in 21. That misses our mark of 10%.", "A harder search from other starts, begun on another potential, was made for 7 random cases of this sort (1 slower one had not ended, and may do worse). It changed none of 27 barriers by over 0.03 eV, and 1 more had a value in only one of the searches. Rearranged structures are only met by chance, and it met one over 0.1 eV below the usual search's lowest in none of those cases.", "In 4 random cases at steps, one more layer with a finer k-mesh and more vacuum changed barriers by a mean of 0.02 eV (4% of their mean size) and at most 0.05 eV, and adsorption energies by a mean of 0.01 eV (1% or less of their mean size) and at most 0.01 eV. It changed one case's Ehrlich–Schwoebel barriers by more, from +0.09 to -0.06 eV by a hop, and from -0.07 to -0.16 by exchange. Wider terraces weren't tried. "], "meanings": "An adsorption energy is from the clean slab and the free atom, and is negative where the atom binds. The terrace's hop runs along the step, between the first and second rows behind the edge's own. A barrier for descending counts from the lowest site at the brink, or from the terrace's if the brink has none. An Ehrlich–Schwoebel barrier is the descent's saddle less that of the terrace's hop. In an exchange the adatom takes the place of an atom of the edge, and pushes it out to the step's foot. Exchange on the terrace and along the foot isn't covered, though on some (100) faces it is the terrace's easier move.", "doubts": ["Some of these results are doubtful; see the notes after them."], "energies_eV": {"barrier for hopping on the terrace": {"PBEsol": 0.327, "r²SCAN+rVV10": 0.311, "RPBE": 0.327}, "barrier for hopping along the step's foot": {"PBEsol": 0.349, "r²SCAN+rVV10": 0.442, "RPBE": 0.361}, "barrier for descending by a hop": {"PBEsol": 1.548, "r²SCAN+rVV10": 1.86, "RPBE": 1.541}, "Ehrlich–Schwoebel barrier, by a hop": {"PBEsol": 1.31, "r²SCAN+rVV10": 1.832, "RPBE": 1.358}, "barrier for descending by exchange": {"PBEsol": 0.288, "r²SCAN+rVV10": 0.304, "RPBE": 0.354}, "Ehrlich–Schwoebel barrier, by exchange": {"PBEsol": 0.05, "r²SCAN+rVV10": 0.276, "RPBE": 0.171}, "energy at the step's foot, from the terrace": {"PBEsol": -0.788, "r²SCAN+rVV10": -0.5, "RPBE": -0.537}, "adsorption energy at the step's foot": {"PBEsol": -8.33, "r²SCAN+rVV10": -7.1, "RPBE": -6.739}}, "agreement_between_methods": ["The barrier for hopping along the step's foot spans 0.093 eV among these 3 methods, or 24% of their mean size.", "The adsorption energy at the step's foot spans 1.591 eV among these 3 methods, or 22% of their mean size.", "Of descent by a hop and descent by exchange, descent by exchange is lower in PBEsol, r²SCAN+rVV10 and RPBE.", "They agree on the sign of each energy that more than one of them gives."], "rates_per_second": {"about": "At 25, 100, 250 and 400 °C, for crossing one copy of that saddle from the site that its barrier counts from, by transition-state theory with no tunnelling or recrossing. Every method takes PBEsol's prefactors, which treat the adatom alone, on a held slab, as a quantum harmonic oscillator. The prefactors haven't been checked against measurements, and an error of 0.1 eV in a barrier changes a rate 49-fold at 25 °C and 5.6-fold at 400 °C.", "hopping on the terrace": {"prefactor": "1.7e12, 1.7e12, 1.7e12, 1.7e12 (from vibrations of 1.6, 3.7 and 6.9 THz at the site, and 3.5 and 7.0 THz across the saddle)", "PBEsol": "5.1e6, 6.6e7, 1.2e9, 6.1e9", "r²SCAN+rVV10": "9.6e6, 1.1e8, 1.7e9, 8.1e9", "RPBE": "5.1e6, 6.6e7, 1.2e9, 6.1e9", "fastest_over_slowest": "1.9, 1.6, 1.4, 1.3"}, "hopping along the step's foot": {"prefactor": "2.6e12, 2.6e12, 2.6e12, 2.6e12 (from vibrations of 2.5, 3.1 and 6.1 THz at the site, and 3.0 and 6.2 THz across the saddle)", "PBEsol": "3.2e6, 5.0e7, 1.1e9, 6.2e9", "r²SCAN+rVV10": "8.7e4, 2.8e6, 1.4e8, 1.3e9", "RPBE": "2.0e6, 3.4e7, 8.5e8, 5.1e9", "fastest_over_slowest": "37, 18, 7.9, 5"}, "descending by a hop": {"prefactor": "1.8e12, 1.8e12, 1.8e12, 1.8e12 (from vibrations of 1.7, 3.6 and 6.9 THz at the site, and 3.6 and 6.7 THz across the saddle)", "PBEsol": "1.2e-14, 2.2e-9, 2.2e-3, 4.5e0", "r²SCAN+rVV10": "6.4e-20, 1.3e-13, 2.1e-6, 2.1e-2", "RPBE": "1.6e-14, 2.7e-9, 2.5e-3, 5.1e0", "fastest_over_slowest": "2.5e5, 2.0e4, 1.2e3, 2.4e2"}, "descending by exchange": {"prefactor": "1.7e12, 1.7e12, 1.7e12, 1.7e12 (assumed to be that for hopping on the terrace, so these rates may be tenfold off or more)", "PBEsol": "2.3e7, 2.2e8, 2.9e9, 1.2e10", "r²SCAN+rVV10": "1.3e7, 1.4e8, 2.0e9, 9.1e9", "RPBE": "1.8e6, 2.9e7, 6.7e8, 3.9e9", "fastest_over_slowest": "13, 7.8, 4.3, 3.1"}}, "sites_and_saddles_in_PBEsol": {"terrace site": {"nearest_neighbours_A": "1 V at 2.23, 1 V at 2.24, 1 V at 2.54", "distance_beyond_the_edge's_row_A": -3.62, "height_over_the_edge's_row_A": 1.77, "most_displaced_atom_of_the_slab": "V, by 0.18 Å", "adatom's_Bader_charge_e": -0.86, "adatom's_Hirshfeld_moment_muB_along_the_top_layer's": 0.0, "change_in_the_work_function_eV": -0.17, "atoms_around_the_adatom_A": "Ru 0.00 0.00 0.00; V -0.77 -1.56 -1.40; V 0.95 0.82 -1.85; V -1.63 0.87 -1.74; V 1.76 -1.56 -1.31; V 0.09 -0.72 -3.61; V 0.09 3.21 -2.16; V -3.35 -1.51 -1.36; V 3.54 0.78 -1.79; V 0.21 -3.99 -1.08"}, "saddle on the terrace": {"energy_over_the_terrace_site_eV": 0.327, "nearest_neighbours_A": "2 V at 2.20", "distance_beyond_the_edge's_row_A": -3.56, "height_over_the_edge's_row_A": 1.8, "most_displaced_atom_of_the_slab": "V, by 0.30 Å", "adatom's_Bader_charge_e": -0.82, "adatom's_Hirshfeld_moment_muB_along_the_top_layer's": 0.0, "change_in_the_work_function_eV": -0.14, "adatom's_rough_share_of_the_motion_along_the_path": 0.94, "atoms_around_the_adatom_A": "Ru 0.00 0.00 0.00; V 0.52 -1.58 -1.44; V -0.46 0.98 -1.92; V -1.99 -1.37 -1.34; V 2.06 0.82 -1.74; V -2.97 0.94 -1.85; V 3.02 -1.52 -1.39; V -1.26 -0.65 -3.62; V 1.32 -0.63 -3.62; V -1.17 -3.71 -1.13; V 1.34 3.22 -2.21"}, "site at the brink": {"energy_over_the_terrace_site_eV": 0.089, "nearest_neighbours_A": "1 V at 2.21, 1 V at 2.26, 1 V at 2.51", "distance_beyond_the_edge's_row_A": -1.12, "height_over_the_edge's_row_A": 1.7, "most_displaced_atom_of_the_slab": "V, by 0.20 Å", "adatom's_Bader_charge_e": -0.87, "adatom's_Hirshfeld_moment_muB_along_the_top_layer's": 0.0, "change_in_the_work_function_eV": -0.11, "atoms_around_the_adatom_A": "Ru 0.00 0.00 0.00; V -0.64 -1.54 -1.45; V 1.01 0.89 -1.82; V -1.57 0.94 -1.71; V 1.87 -1.42 -1.36; V 0.19 -0.67 -3.58; V -3.23 -1.23 -1.42; V 0.13 3.29 -2.21; V 3.57 0.83 -1.74"}, "saddle of the descent by a hop": {"energy_over_the_terrace_site_eV": 1.637, "nearest_neighbours_A": "1 V at 2.14, 1 V at 2.15", "distance_beyond_the_edge's_row_A": 0.55, "height_over_the_edge's_row_A": 1.42, "most_displaced_atom_of_the_slab": "V, by 0.39 Å", "adatom's_Bader_charge_e": -0.61, "adatom's_Hirshfeld_moment_muB_along_the_top_layer's": 0.0, "change_in_the_work_function_eV": -0.11, "adatom's_rough_share_of_the_motion_along_the_path": 0.85, "atoms_around_the_adatom_A": "Ru 0.00 0.00 0.00; V 1.46 0.36 -1.52; V -1.41 0.34 -1.58; V 0.39 2.56 -1.72; V 0.35 -1.36 -2.97; V -0.43 1.06 -3.57; V -2.31 2.75 -1.83; V -2.24 -1.40 -3.16"}, "saddle of the descent by exchange": {"energy_over_the_terrace_site_eV": 0.377, "nearest_neighbours_A": "1 V at 2.21, 1 V at 2.30, 1 V at 2.50", "distance_beyond_the_edge's_row_A": -0.75, "height_over_the_edge's_row_A": 0.87, "most_displaced_atom_of_the_slab": "V, by 1.21 Å, with its neighbours 1 V at 2.11, 1 Ru at 2.21, 1 V at 2.47 Å", "adatom's_Bader_charge_e": -1.06, "adatom's_Hirshfeld_moment_muB_along_the_top_layer's": 0.01, "change_in_the_work_function_eV": -0.01, "adatom's_rough_share_of_the_motion_along_the_path": 0.62, "atoms_around_the_adatom_A": "Ru 0.00 0.00 0.00; V -0.06 -2.11 -0.67; V -1.06 1.72 -1.09; V 1.68 1.53 -1.05; V 0.73 -0.14 -2.62; V 2.48 -0.94 -0.68; V -2.63 -0.75 -0.72; V -1.82 -0.07 -2.73; V -1.01 -2.60 -2.49; V 1.70 -2.54 -2.34; V -0.09 2.32 -3.21; V -3.61 1.53 -1.02"}, "site at the step's foot": {"energy_over_the_terrace_site_eV": -0.788, "nearest_neighbours_A": "1 V at 2.23, 1 V at 2.43, 1 V at 2.55, 1 V at 2.65", "distance_beyond_the_edge's_row_A": 2.34, "height_over_the_edge's_row_A": -0.17, "most_displaced_atom_of_the_slab": "V, by 0.14 Å", "adatom's_Bader_charge_e": -1.05, "adatom's_Hirshfeld_moment_muB_along_the_top_layer's": 0.0, "change_in_the_work_function_eV": 0.04, "atoms_around_the_adatom_A": "Ru 0.00 0.00 0.00; V 0.65 0.75 -2.00; V -1.05 -1.65 -1.44; V -1.03 2.32 -0.20; V 1.55 -1.65 -1.38; V 1.41 2.29 -0.25; V -1.94 0.71 -1.82; V 3.19 0.74 -1.81; V -0.22 -0.84 -3.70; V -0.26 3.12 -2.35; V -0.19 -4.01 -1.02; V -3.60 -1.64 -1.40"}, "saddle along the step's foot": {"energy_over_the_terrace_site_eV": -0.439, "nearest_neighbours_A": "1 V at 2.20, 1 V at 2.39, 1 V at 2.40", "distance_beyond_the_edge's_row_A": 2.25, "height_over_the_edge's_row_A": -0.16, "most_displaced_atom_of_the_slab": "V, by 0.22 Å", "adatom's_Bader_charge_e": -1.0, "adatom's_Hirshfeld_moment_muB_along_the_top_layer's": 0.0, "change_in_the_work_function_eV": 0.07, "adatom's_rough_share_of_the_motion_along_the_path": 0.9, "atoms_around_the_adatom_A": "Ru 0.00 0.00 0.00; V -0.30 0.70 -2.07; V 0.68 -1.79 -1.43; V 0.51 2.34 -0.16; V -1.87 -1.73 -1.36; V 2.22 0.64 -1.75; V -1.94 2.27 -0.22; V -2.81 0.62 -1.83; V 3.07 2.28 -0.21; V 3.21 -1.77 -1.36; V -1.12 -0.96 -3.68; V -1.16 3.06 -2.35; V 1.48 -0.91 -3.65; V 1.41 3.04 -2.33"}}, "clean_surface": {"work_function_eV": {"PBEsol": 4.48, "r²SCAN+rVV10": 4.45, "RPBE": 4.24}, "largest_Hirshfeld_moment_of_an_atom_muB": {"PBEsol": 0.64, "r²SCAN+rVV10": 2.31, "RPBE": 1.67}}, "free_atom": {"moment_muB": {"PBEsol": 4.0, "r²SCAN+rVV10": 4.0, "RPBE": 4.0}}, "notes_on_the_results": {"doubts": ["For the saddle along the step's foot, the program warned in r²SCAN+rVV10 that a lower magnetic order may exist.", "For the clean slab, the program warned in RPBE of saddle point.", "For the site at the brink, the program warned in RPBE that it couldn't confirm the electronic state as the lowest."]}, "run_times": ["r²SCAN+rVV10 relaxation of a bulk metal in the DFT code (1 atoms): 10 s on 8 vCPUs (AMD EPYC).", "r²SCAN+rVV10 relaxation of a clean slab (80 atoms): 12,886 s on 16 vCPUs (AMD EPYC).", "PBEsol relaxation of a bulk metal in the DFT code (1 atoms): 11 s on 8 vCPUs (AMD EPYC).", "PBEsol relaxation of a clean slab, 2 runs (80 atoms): 578 to 2,533 s each on 16 vCPUs (Intel Xeon).", "search for sites and paths on the learned potential PET-OMat-S v1.0.0 (81 atoms): 350 s on 8 vCPUs (AMD EPYC).", "PBEsol single points that steer the search in the DFT code, 6 runs (81 atoms): 29 to 42 s each on one H100.", "search for sites and paths on the learned potential PET-OMAD-S v1.0.0, corrected to the DFT points so far, 3 runs (81 atoms): 203 to 391 s each on 8 vCPUs (AMD EPYC).", "PBEsol points that settle a minimum, and its search for lower states, in the DFT code, 3 runs (81 atoms): 60 to 83 s each on one H100.", "PBEsol points that settle a saddle, and its search for lower states, in the DFT code, 5 runs (81 atoms): 60 to 77 s each on one H100.", "PBEsol single point of a clean slab, with the search for lower states, in the DFT code (80 atoms): 1,131 s on 16 vCPUs (Intel Xeon 6975P-C).", "PBEsol states of a free atom in the DFT code (1 atoms): 14 s on 8 vCPUs (AMD EPYC).", "PBEsol single points for the adatom's vibrations in the DFT code, 6 runs (81 atoms): 33 to 40 s each on one H100.", "r²SCAN+rVV10 single point of a clean slab, with the search for lower states, in the DFT code (80 atoms): 1,281 s on 16 vCPUs (AMD EPYC 9755).", "r²SCAN+rVV10 states of a free atom in the DFT code (1 atoms): 40 s on 8 vCPUs (AMD EPYC).", "r²SCAN+rVV10 points that settle a minimum, and its search for lower states, in the DFT code, 3 runs (81 atoms): 107 to 137 s each on one H100.", "r²SCAN+rVV10 points that settle a saddle, and its search for lower states, in the DFT code, 5 runs (81 atoms): 99 to 463 s each on one H100.", "RPBE relaxation of a bulk metal in the DFT code (1 atoms): 10 s on 8 vCPUs (AMD EPYC).", "RPBE relaxation of a clean slab, 2 runs (80 atoms): 607 to 1,824 s each on 16 vCPUs (AMD EPYC 9755, Intel Xeon 6975P-C).", "RPBE single point of a clean slab, with the search for lower states, in the DFT code (80 atoms): 1,165 s on 16 vCPUs (Intel Xeon 6975P-C).", "RPBE states of a free atom in the DFT code (1 atoms): 16 s on 8 vCPUs (AMD EPYC).", "RPBE points that settle a minimum, and its search for lower states, in the DFT code, 3 runs (81 atoms): 110 to 152 s each on one H100.", "RPBE points that settle a saddle, and its search for lower states, in the DFT code, 5 runs (81 atoms): 113 to 248 s each on one H100."]}